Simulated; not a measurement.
{"formula": "YS", "space_group": "Fm-3m", "property": "the elastic constants, and the bulk, shear and Young's moduli, in a hybrid", "method": {"name": "small strains in a hybrid, starting from the crystal as relaxed in B3LYP", "program": "dft", "run_in": "B3LYP", "as_run": ["The DFT code strained the relaxed crystal in B3LYP. Its stresses are corrected for a coarse k-mesh by runs of r²SCAN. r²SCAN has next to no gap there, so that correction is rough. With unscreened exchange a metal's shear constants may be further off."], "in_general": "The crystal is strained slightly along each independent direction, in the hybrid that relaxed it and its own magnetic order. Each cell's atoms are relaxed on a coarse k-mesh, and r²SCAN's change of stress on a fine one corrects for that, except in a magnetic or correlated insulator, or where a strain nearly closes r²SCAN's gap. The moduli are Hill's means at 0 K. The DFT code relaxes the crystal and each strained cell's atoms, and gives the stresses. Our own scripts combine them and fit the constants."}, "caution": "Some of these results are doubtful; see the notes after them.", "structure": {"cell": {"a": 5.577}, "sites": [["Y", "4a", 0, 0, 0], ["S", "4b", 0.5, 0.5, 0.5]], "relaxed_in": "B3LYP", "starting_structure": "a measured one from the Crystallography Open Database"}, "values": {"bulk_modulus_in_GPa": 93, "shear_modulus_in_GPa": 39, "Young's_modulus_in_GPa": 102}, "notes_on_the_results": {"notes": ["The DFT code strained the relaxed crystal in B3LYP. Its stresses are corrected for a coarse k-mesh by runs of r²SCAN. r²SCAN has next to no gap there, so that correction is rough. With unscreened exchange a metal's shear constants may be further off.", "Elastic constants in GPa (atoms relaxed under strains of about 2%): C₁₁ = 211, C₁₂ = 33.7, C₄₄ = 20.6.", "A polycrystal, by Hill's mean: bulk modulus 92.8 GPa, shear modulus 38.8 GPa, Young's modulus 102 GPa, Poisson's ratio 0.32. The crystal is so anisotropic that the mean is only a rough guide, since Reuss's and Voigt's bounds put the shear modulus between 29.7 and 47.8 GPa.", "With 1,331 k-points on the coarse mesh in place of 1,024, the bulk and shear moduli are 92.7 and 41.2 GPa, and single strains' stiffnesses move by up to 10%.", "Held at the hybrid's lattice and not its own, and with its atoms relaxed, r²SCAN gives a bulk modulus of 88.8 GPa and a shear modulus of 44.8 GPa."], "on_the_method": {"caveats": ["With 1,331 k-points on the coarse mesh in place of 1,024, the bulk and shear moduli are 92.7 and 41.2 GPa, and single strains' stiffnesses move by up to 10%."]}}, "run_times": {"this_calculation": ["r²SCAN relaxation in a fixed cell for the elastic constants (2 atoms, 21×21×21 k-mesh, 1 step): 4 s on 4 vCPUs (Intel Xeon).", "r²SCAN relaxation in a fixed cell for the elastic constants, 2 runs (2 atoms, 21×21×21 k-mesh, 1 step): 11 to 13 s each on 16 vCPUs (Intel Xeon).", "B3LYP relaxation in a fixed cell for the elastic constants, 2 runs (2 atoms, 1,024 k-points, 1 step): 36 to 58 s each on 16 vCPUs (Intel Xeon).", "r²SCAN single point for the elastic constants, 6 runs (2 atoms): from 2 s (11×11×11 k-mesh) to 12 s (21×21×21 k-mesh) on 4 vCPUs, summing to 34 s.", "B3LYP single point for the elastic constants, 2 runs (2 atoms, 11×11×11 k-mesh): 31 to 44 s each on 16 vCPUs (AMD EPYC).", "Together these used 54 vCPU-minutes."]}}